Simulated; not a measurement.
{"material": "amorphous SiO₂/largely crystalline HfO₂ with an oxide layer of 50% Al and 50% Ca", "family": "dipole layers between amorphous silica and largely crystalline hafnia", "design": {"dopant": "Ca", "codopant": "Al", "share": 50}, "added_cations_1e14_per_cm2": {"Al": 3.63, "Ca": 3.63}, "method": "Learned potentials made this structure. NEP89 quenched the two films, and PET-MAD relaxed them, and then, with every mass set to 25 u, melted the middle of the stack at 5000 K, held it at 3200 K for 4.5 ps, cooled it to 1400 K in 9 ps and then to 100 K, and relaxed it. r²SCAN at 500 eV (PAW, Γ point, dipole correction) then relaxed it for up to 12 steps, towards 0.12 eV/Å. Atoms tagged 0 stayed where the potentials put them, and those tagged 2 moved as one body. The undoped stacks' and crystalline oxides' values were calculated beforehand in the DFT code, with the same PAW files. A threshold shift is the vacuum step of a blank, which is the same stack with a layer of HfO₂, less this stack's.", "check_against_measurements": "This method missed its check: for six elements, differences between mean shifts were 0.32 V off, where 0.25 was allowed and predicting no change gives 0.44. That supports a large change's direction, and not its size. The other quantities are unchecked. Measured with Al alone, in other stacks: +40 mV for each 10¹⁴/cm² (Suarez-Segovia et al., IEEE Electron Device Letters), and +0.12 V for 0.56 nm of its oxide (Zheng et al., IEEE Transactions on Electron Devices, 2022). No measured shift was compared for Ca.", "limits": "There is no silicon channel, gate metal or fixed charge, and the layer was put at the interface by hand. The potentials have no explicit long-range electrostatics. PET-MAD's energies favour large dipoles more than r²SCAN's do, so it probably exaggerates differences between layers. The slab's free faces can set its gap. The melt's height is fixed by an assumed volume for each oxide, which the added thickness mostly repeats.", "note": "This is one small glass. Its step scatters from glass to glass by 0.6 to 1.2 V, depending on the layer, so only the mean of many is a prediction. A state's shares are as the DFT code divides it among the atoms, and another division would give other shares.", "zero_of_the_shifts": "The blank only adds HfO₂ to HfO₂, which should shift nothing, yet its vacuum step lies 0.26 ± 0.05 V from that of the stack with no layer, for an unknown cause. So the zero of these shifts is unsure by about that much, and those from the blank were mostly more negative than the measured ones.", "threshold_shift_of_all_cells_V": {"mean": -0.407, "standard_error": 0.08, "cells": 128, "mean_from_the_stack_with_no_layer": -0.143}, "r2SCAN": {"vacuum_step_hafnia_less_silica_eV": -0.742, "slab_gap_eV": 4.493, "highest_filled_state_shares": {"Si": 0.03, "O": 0.95, "Hf": 0.0, "Al": 0.0, "Ca": 0.01}, "lowest_empty_state_shares": {"Si": 0.0, "O": 0.4, "Hf": 0.59, "Al": 0.0, "Ca": 0.0}, "threshold_shift_V": -1.175, "largest_force_left_eV_per_angstrom": 1.354, "dopants": {"Al": {"effective_coordination_number": 4.32, "oxygen_bond_angstrom": 1.809, "share_of_its_oxygens_on_Si": 0.5, "share_of_its_oxygens_on_Hf": 0.61}, "Ca": {"effective_coordination_number": 5.07, "oxygen_bond_angstrom": 2.4, "share_of_its_oxygens_on_Si": 0.59, "share_of_its_oxygens_on_Hf": 0.41}}, "Si_O_Si_bridges": 41, "oxygens_on_one_Si": 14, "O_O_bonds": 0}, "structure_from_the_learned_potentials": {"cell_angstrom": [10.5, 10.5, 28.0], "elements": "Si Si O O Si O Si O O O O O Si O O O Si O O O O Si O O Si O O O O O Si O O O O O O Si O O Si O O O Si O O O O O O Si O Si O O O Si O Si Si O Si Si Si Si Si O Si O Si O O O O Hf O Hf O O Hf O O Hf Hf Hf O Hf Hf O Hf O O O O O O O O Hf Hf O O O Hf Hf O Hf O O O O O Hf O O Hf Hf O O O Hf O O O O O Hf O O O Hf Hf O O O O Hf Hf Hf O O O O O O Al O O O Ca Ca Al Al O O O Ca O O Al Ca", "tags": "111011001010100101001111001110011000111011100111001000000111101000000110222122221111121121111222212122212212221121122211112111211122212211212121111111111111111111", "positions_angstrom": [[8.755, 7.693, 11.138], [1.365, 4.232, 14.041], [9.61, 7.7, 9.716], [8.092, 8.083, 7.498], [10.5, 1.856, 8.386], [9.855, 7.459, 12.296], [3.524, 4.917, 7.523], [3.116, 3.634, 6.579], [3.178, 8.957, 12.403], [4.098, 6.416, 5.031], [5.43, 8.204, 11.526], [0.769, 2.7, 5.602], [2.705, 10.446, 11.877], [2.774, 8.664, 6.001], [2.64, 6.227, 7.164], [8.263, 4.054, 10.47], [5.498, 5.743, 5.663], [10.416, 0.307, 8.188], [1.29, 6.825, 5.075], [4.812, 10.078, 5.595], [3.837, 6.219, 11.384], [4.23, 4.883, 10.528], [2.898, 3.844, 14.023], [3.06, 8.258, 9.925], [6.309, 0.128, 5.789], [5.06, 5.32, 7.17], [9.141, 5.306, 13.624], [10.325, 7.599, 14.876], [3.398, 4.684, 9.122], [6.863, 2.955, 7.233], [2.055, 2.389, 6.558], [5.053, 1.775, 8.833], [3.797, 3.583, 11.408], [10.346, 6.828, 7.416], [1.585, 2.335, 8.116], [8.13, 5.674, 8.511], [1.2, 0.032, 11.326], [6.347, 9.512, 11.264], [5.787, 10.009, 9.807], [6.619, 6.899, 5.607], [8.597, 2.488, 10.524], [7.637, 1.693, 9.499], [1.216, 5.879, 13.669], [3.594, 10.123, 8.03], [2.75, 7.057, 5.77], [10.138, 2.286, 9.973], [5.816, 4.944, 10.049], [7.708, 6.479, 11.005], [6.418, 1.572, 5.03], [9.166, 7.465, 5.176], [8.518, 2.21, 12.12], [3.431, 10.082, 6.424], [10.021, 4.987, 5.665], [7.791, 7.989, 5.89], [2.642, 0.963, 6.06], [6.151, 4.342, 5.056], [6.517, 0.387, 7.374], [9.46, 8.859, 15.572], [7.923, 9.056, 11.202], [3.838, 7.877, 11.241], [4.473, 0.294, 9.265], [9.66, 3.036, 7.585], [7.387, 5.29, 9.955], [9.029, 7.041, 8.337], [10.364, 6.546, 5.806], [6.956, 3.012, 5.599], [6.589, 1.735, 8.26], [8.534, 3.008, 5.203], [9.867, 3.431, 6.01], [0.486, 3.415, 12.885], [10.218, 6.547, 13.597], [7.341, 9.453, 5.337], [5.99, 7.33, 22.964], [8.382, 9.078, 20.956], [3.182, 0.329, 22.911], [5.403, 3.866, 17.794], [5.661, 2.079, 21.153], [9.799, 0.326, 21.442], [5.99, 0.33, 22.964], [3.133, 9.08, 20.954], [6.855, 1.444, 13.848], [6.721, 2.303, 17.278], [1.732, 3.911, 18.865], [2.824, 2.103, 18.779], [0.248, 3.88, 17.404], [7.134, 9.078, 22.541], [4.01, 5.588, 17.304], [8.166, 2.188, 18.832], [4.548, 7.329, 21.437], [9.134, 5.166, 17.154], [2.847, 9.066, 18.836], [9.56, 0.141, 19.128], [7.07, 0.403, 18.952], [5.661, 5.578, 21.152], [3.132, 2.08, 20.955], [0.74, 0.326, 22.967], [3.132, 5.582, 20.955], [1.7, 7.422, 19.366], [8.43, 3.83, 22.916], [8.102, 5.537, 18.827], [1.886, 5.576, 22.542], [5.99, 3.83, 22.966], [0.411, 9.078, 21.154], [1.8, 0.348, 19.016], [7.135, 5.578, 22.542], [1.885, 2.077, 22.542], [8.084, 8.938, 14.748], [7.135, 2.078, 22.542], [0.74, 3.827, 22.97], [3.181, 3.829, 22.91], [6.933, 3.867, 19.189], [1.496, 2.059, 17.207], [8.382, 2.08, 20.958], [5.392, 7.246, 17.501], [6.972, 7.299, 18.938], [3.182, 7.33, 22.913], [9.798, 7.327, 21.442], [4.549, 3.83, 21.438], [9.512, 7.281, 19.311], [9.522, 3.86, 19.319], [4.205, 3.855, 19.356], [2.724, 5.702, 18.894], [0.41, 5.577, 21.155], [8.154, 2.902, 14.523], [10.205, 10.27, 15.676], [6.545, 9.158, 17.28], [0.41, 2.077, 21.157], [5.634, 0.592, 17.515], [1.179, 6.052, 17.381], [9.218, 8.365, 17.143], [0.742, 7.327, 22.967], [1.887, 9.076, 22.541], [9.798, 3.827, 21.443], [4.338, 0.27, 19.127], [8.431, 7.329, 22.917], [8.431, 0.328, 22.915], [5.476, 2.702, 13.639], [8.061, 9.02, 18.813], [4.55, 0.33, 21.439], [0.332, 0.46, 17.505], [5.66, 9.08, 21.151], [4.257, 7.322, 19.313], [8.382, 5.581, 20.957], [5.696, 7.484, 15.479], [4.236, 2.184, 17.315], [3.001, 1.262, 12.81], [9.255, 3.447, 13.286], [1.218, 8.926, 17.428], [3.473, 0.535, 10.492], [3.834, 8.626, 17.12], [1.146, 9.283, 9.393], [1.678, 2.368, 11.033], [0.341, 7.493, 18.128], [6.503, 9.011, 15.452], [6.062, 0.262, 15.348], [6.548, 5.458, 17.237], [0.592, 4.024, 15.426], [7.761, 5.015, 15.417], [9.517, 2.145, 17.374], [6.329, 0.156, 12.397], [3.872, 2.805, 13.03], [2.361, 7.344, 15.791]]}, "structure_after_r2SCAN": {"cell_angstrom": [10.5, 10.5, 28.0], "elements": "Si Si O O Si O Si O O O O O Si O O O Si O O O O Si O O Si O O O O O Si O O O O O O Si O O Si O O O Si O O O O O O Si O Si O O O Si O Si Si O Si Si Si Si Si O Si O Si O O O O Hf O Hf O O Hf O O Hf Hf Hf O Hf Hf O Hf O O O O O O O O Hf Hf O O O Hf Hf O Hf O O O O O Hf O O Hf Hf O O O Hf O O O O O Hf O O O Hf Hf O O O O Hf Hf Hf O O O O O O Al O O O Ca Ca Al Al O O O Ca O O Al Ca", "tags": "111011001010100101001111001110011000111011100111001000000111101000000110222122221111121121111222212122212212221121122211112111211122212211212121111111111111111111", "positions_angstrom": [[8.633, 7.672, 11.086], [1.121, 3.867, 13.719], [9.54, 7.748, 9.699], [8.092, 8.083, 7.498], [10.488, 1.81, 8.319], [9.74, 7.18, 12.147], [3.524, 4.917, 7.523], [3.116, 3.634, 6.579], [3.04, 8.892, 12.387], [4.098, 6.416, 5.031], [5.383, 8.32, 11.706], [0.769, 2.7, 5.602], [2.624, 10.392, 11.826], [2.774, 8.664, 6.001], [2.64, 6.227, 7.164], [8.268, 4.008, 10.425], [5.498, 5.743, 5.663], [10.465, 0.271, 8.044], [1.29, 6.825, 5.075], [4.812, 10.078, 5.595], [3.895, 6.22, 11.372], [4.238, 4.848, 10.544], [2.638, 3.661, 14.108], [3.142, 8.258, 9.9], [6.309, 0.128, 5.789], [5.06, 5.32, 7.17], [8.864, 4.888, 13.307], [9.938, 7.084, 14.639], [3.389, 4.652, 9.134], [6.863, 2.955, 7.233], [2.055, 2.389, 6.558], [5.052, 1.746, 8.84], [3.818, 3.589, 11.505], [10.346, 6.828, 7.416], [1.585, 2.335, 8.116], [8.13, 5.674, 8.511], [1.187, -0.028, 11.132], [6.329, 9.602, 11.36], [5.812, 9.979, 9.847], [6.619, 6.899, 5.607], [8.658, 2.441, 10.487], [7.665, 1.672, 9.448], [0.941, 5.523, 13.528], [3.594, 10.123, 8.03], [2.75, 7.057, 5.77], [10.171, 2.226, 9.874], [5.805, 4.833, 10.026], [7.543, 6.502, 10.903], [6.418, 1.572, 5.03], [9.166, 7.465, 5.176], [8.661, 2.011, 11.997], [3.431, 10.082, 6.424], [10.021, 4.987, 5.665], [7.791, 7.989, 5.89], [2.642, 0.963, 6.06], [6.151, 4.342, 5.056], [6.517, 0.387, 7.374], [8.844, 8.217, 15.11], [7.882, 9.067, 11.289], [3.841, 7.883, 11.263], [4.498, 0.256, 9.279], [9.66, 3.036, 7.585], [7.374, 5.223, 9.921], [9.029, 7.041, 8.337], [10.364, 6.546, 5.806], [6.956, 3.012, 5.599], [6.589, 1.735, 8.26], [8.534, 3.008, 5.203], [9.867, 3.431, 6.01], [0.48, 3.262, 12.358], [9.91, 6.107, 13.334], [7.341, 9.453, 5.337], [5.345, 6.558, 22.349], [7.738, 8.307, 20.342], [2.538, -0.443, 22.296], [4.778, 3.049, 17.05], [5.016, 1.308, 20.538], [9.155, -0.446, 20.827], [5.345, -0.442, 22.349], [2.488, 8.309, 20.339], [6.384, 1.179, 14.284], [6.121, 1.388, 16.405], [1.073, 3.181, 18.285], [2.186, 1.385, 18.185], [-0.428, 3.188, 16.842], [6.489, 8.307, 21.926], [3.41, 4.862, 16.716], [7.506, 1.35, 18.191], [3.903, 6.558, 20.822], [8.518, 4.522, 16.522], [2.218, 8.36, 18.264], [8.885, -0.542, 18.553], [6.379, -0.376, 18.34], [5.016, 4.807, 20.537], [2.487, 1.309, 20.34], [0.096, -0.446, 22.352], [2.487, 4.811, 20.34], [1.079, 6.683, 18.734], [7.786, 3.059, 22.301], [7.47, 4.738, 18.191], [1.241, 4.805, 21.927], [5.345, 3.059, 22.351], [-0.234, 8.306, 20.539], [1.148, -0.366, 18.452], [6.49, 4.807, 21.927], [1.241, 1.305, 21.927], [7.502, 7.978, 14.263], [6.49, 1.307, 21.927], [0.095, 3.056, 22.355], [2.536, 3.058, 22.295], [6.281, 2.978, 18.436], [0.852, 1.36, 16.62], [7.737, 1.309, 20.343], [4.807, 6.461, 16.98], [6.345, 6.494, 18.406], [2.537, 6.558, 22.298], [9.153, 6.555, 20.827], [3.904, 3.059, 20.823], [8.898, 6.489, 18.702], [8.869, 3.11, 18.682], [3.606, 3.073, 18.676], [2.093, 4.955, 18.271], [-0.235, 4.806, 20.54], [7.864, 2.561, 14.361], [9.406, 9.711, 15.133], [6.004, 8.291, 16.712], [-0.235, 1.306, 20.542], [4.911, -0.338, 16.942], [0.57, 5.294, 16.77], [8.661, 7.743, 16.681], [0.097, 6.555, 22.352], [1.242, 8.304, 21.926], [9.153, 3.055, 20.828], [3.674, -0.507, 18.613], [7.786, 6.558, 22.302], [7.787, -0.444, 22.3], [5.142, 2.645, 14.083], [7.427, 8.232, 18.261], [3.905, -0.441, 20.824], [-0.302, -0.237, 16.958], [5.016, 8.308, 20.536], [3.615, 6.576, 18.699], [7.737, 4.81, 20.342], [5.092, 6.624, 14.909], [3.613, 1.327, 16.732], [2.889, 1.182, 12.796], [9.261, 3.0, 13.314], [0.654, 8.224, 16.82], [3.531, 0.507, 10.53], [3.376, 8.098, 16.592], [1.161, 9.211, 9.268], [1.778, 2.335, 10.732], [-0.275, 6.761, 17.501], [5.874, 8.166, 14.863], [5.346, -0.634, 14.897], [5.937, 4.694, 16.65], [-0.048, 3.27, 14.735], [6.925, 4.719, 14.63], [8.885, 1.414, 16.78], [6.301, 0.297, 12.444], [3.696, 2.723, 13.1], [1.885, 6.852, 15.25]]}, "run_times": ["melt and quench of 2 cells with the learned potential PET-MAD, 64 runs (162 atoms): 1,917 to 4,628 s each on 4 vCPUs (AMD EPYC, Intel Xeon).", "r²SCAN relaxation, 128 runs (162 atoms): 103 to 1,247 s each on 16 vCPUs (AMD EPYC, Intel Xeon).", "HSE06 single point, 4 runs (162 atoms): 404 to 486 s each on 16 vCPUs (AMD EPYC)."]}